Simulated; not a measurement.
{"formula": "NaInO2", "space_group": "R-3m", "property": "infrared spectrum", "method": {"name": "r²SCAN, from the harmonic vibrations at Γ and the Born charges", "program": "dft", "known_error": "In our tests of r²SCAN on 200 measured infrared and Raman lines of 41 crystals, half of the frequencies were within 1.6% and nine in ten within 7%, soft ones worst, but no intensity was compared with a measurement."}, "notes": ["By symmetry, the optical modes are A1g + Eg, seen in Raman spectra alone; and 2A2u + 2Eu, seen in infrared spectra alone.", "Only a few kinds of bond are examined in naming a mode's motion, so it may also stretch others.", "The lines are at their harmonic, transverse frequencies. Stability away from Γ wasn't calculated. Intensities are areas, averaged over directions and for a mole of the formula as it's written. A relative one has the largest as 100, and is null where symmetry forbids the line. Brackets give the direction of the field that is absorbed. Only the main shares of the kinetic energy are given.", "The remaining notes are on the crystal's structure and ground state.", "The gap in r²SCAN is typically 20 to 30% too narrow, by our tests."], "caution": "The crystal's structure or ground state is in some doubt; see the notes after the results.", "values": {"infrared_active_lines": 4, "strongest_line_cm-1": 330, "its_intensity_km_per_mol": 1471, "total_intensity_km_per_mol": 1914, "highest_polar_longitudinal_frequency_cm-1": 552, "lines": [{"frequency_cm-1": 153, "symmetry": "Eu (⊥ c)", "relative_intensity": 0, "raman_active": false, "kinetic_energy": "Na 84%, In 16%"}, {"frequency_cm-1": 259, "symmetry": "A2u (∥ c)", "relative_intensity": 11, "raman_active": false, "kinetic_energy": "Na 84%"}, {"frequency_cm-1": 327, "symmetry": "Eg", "relative_intensity": null, "raman_active": true, "kinetic_energy": "O 100%", "motion": "stretches In–O"}, {"frequency_cm-1": 330, "symmetry": "Eu (⊥ c)", "relative_intensity": 100, "raman_active": false, "kinetic_energy": "O 81%, In 16%", "motion": "stretches In–O"}, {"frequency_cm-1": 406, "symmetry": "A2u (∥ c)", "relative_intensity": 19, "raman_active": false, "kinetic_energy": "O 71%, In 27%", "motion": "stretches In–O"}, {"frequency_cm-1": 494, "symmetry": "A1g", "relative_intensity": null, "raman_active": true, "kinetic_energy": "O 100%"}]}, "structure": {"cell": {"a": 3.241, "c": 16.317}, "sites": [["Na", "3a", 0, 0, 0], ["In", "3b", 0, 0, 0.5], ["O", "6c", 0, 0, 0.2381]], "relaxed_in": "r²SCAN", "starting_structure": "a calculated one from the Materials Project"}, "ground_state": {"method": "r²SCAN", "program": "dft", "energy_above_hull_meV_per_atom": 0, "magnetic_order": "none"}, "notes_on_the_results": {"notes": ["The Born charges, as means over directions and each element's atoms, are 1.11 for Na, 2.93 for In and −2.02 for O. A line's dipole needn't follow from the mean Born charges, since their principal values run from 1.89 to 3.45 for In.", "The remaining notes are on the crystal's structure and ground state.", "Learned potentials relaxed some other structures of this formula and put them higher, and DFT didn't calculate them, so one may still be lower."]}, "run_times": {"this_property": ["r²SCAN DFPT Γ-point phonons, permittivity and Born charges with their ground state (4 atoms, 338 k-points, further k-points of its own for the field's response): 13 s on 4 vCPUs (Intel Xeon 6975P-C)."]}}